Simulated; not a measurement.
{"step": "the O vacancy + H₂ → 2 H on its cations", "site": "a vacancy of O", "place": "0.5 Å into the amorphous La₂O₃ from interface 1, amorphous La₂O₃ under amorphous HfO₂", "stack": "amorphous La₂O₃ on amorphous HfO₂", "series": ["the reactions of one O vacancy (at O65, a vacancy of O) in a stack of amorphous La₂O₃ on amorphous HfO₂, by the reagent"], "model": "The clean cell has 210 atoms and is 11.0 × 11.0 Å in the plane. It repeats 13 Å of amorphous La₂O₃ and 12 Å of amorphous HfO₂, with no vacuum. The periodic stack has 13 Å of amorphous La₂O₃ and 12 Å of amorphous HfO₂, with two abrupt interfaces and no hydrogen. Both glasses were melted and quenched together, with walls to keep their cations from mixing, on the learned potential NEP89, and then annealed on the learned potential PET-MAD, while a restraint kept the layers from polarising along the normal. This one was chosen from 8 that r²SCAN relaxed, by their energies, gaps, built-in fields and odd coordinations. r²SCAN aged it by keeping whichever of 280 local disturbances lowered it, and relaxed its atoms and its period at a fixed area. It is one model of many possible local structures.", "method": "Plane-wave PAW DFT in our DFT code, with waves that fade out about a cutoff of 510 eV and end at 561, the one k-point (¼, ¼, ¼) and 0.01 eV of Gaussian smearing. A model of springs sketched routes for this step, with its possible partners and the sides from which they meet. PET-MAD and another learned potential followed those, and proposed 4 routes. The meta-GGA r²SCAN took a single point at each one's top, and relaxed the ends of each, with all atoms free in a fixed lattice. It ran a climbing-image nudged elastic band of five inner images on 2 of them, and the one with about the lowest top is given, with a preference for the named bonds and for low ends. The screened hybrid HSE06 then relaxed that route's ends and band again. The values in the double range-separated hybrid HISS are single points on HSE06's structures. The values in r²SCAN+rVV10 and the GGA RPBE are single points on r²SCAN's structures. The periodic images of each stage's fitted dipole are removed by this study's own model of layered dielectrics. Every functional's start, top and end were solved with a search for lower electronic states. This is one step at one site of one model, and another mechanism can be lower. The energies have no vibrations, tunnelling or temperature.", "known_errors": "Against 10 measured activation energies of H₂'s reaction with dangling bonds and of the H's loss, with zero-point terms, HSE06 was 0.35 eV off on average (16% of their size). That missed our marks, but beat predicting no change between like cases. The others' mean misses were: HISS 0.36 eV (17%), r²SCAN 0.39 eV (18%). At the Si and Ge of a channel, its barriers counted from H₂ in the gas were on average 0.33 eV too low (21%), and its energies to free an H atom 0.48 eV too high (18%). Some of the measured barriers count from H₂ dissolved in the oxide, which could move that first error by 0.1 eV (6%) either way. Those are all in Si, SiGe, SiC or SiO₂, and no other material's, passivant's or step's energy was checked. In 162 cases drawn at random, a wider search from another seed found a top over 0.1 eV lower in r²SCAN for 11, by up to 1.05 eV (65% of its barrier). In 124 cases, VASP's r²SCAN barrier on the same structures differed by 0.01 eV on average (0.9%). A site alone was relaxed once from the clean stack's structure, with no search for lower forms. ", "notes": ["In HSE06 and r²SCAN the start reacted as it relaxed, so it was relaxed again with Hf128–H211, La30–H211 and La32–H212 held apart, at about a learned potential's distance. It is no minimum, and energies that count from it depend on that distance.", "In HSE06 and r²SCAN the start's H₂ is stretched, so it is bound to the site and not free.", "In HSE06 and r²SCAN the program warned that the band's barrier is doubtful.", "In HSE06 and r²SCAN no point of the path is higher than its start, which stands for the top.", "The two paths differ in whether La26–H211 changes, so some of the functionals' spread may come from that."], "conventions": "The reaction energy is the end's less the start's. Each is this route's own local minimum, with the reactants or the products side by side, and their lowest form can lie well under it. Atoms keep their numbers in the clean stack, but for added ones and the site's own H, which follow those, and z runs across the layers. Each near atom is given in one periodic image, so a bond may cross the cell's edge. An IAO charge is an atom's charge in our DFT code's intrinsic atomic orbitals.", "bonds_in_HSE06": {"broken": ["H211–H212"], "formed": ["La26–H211", "La30–H212", "La32–H212", "Hf128–H211"]}, "barrier_eV": {"HSE06": 0.0, "HISS": 0.0, "r²SCAN": 0.0, "r²SCAN+rVV10": 0.0, "RPBE": 0.0}, "reverse_barrier_eV": {"HSE06": 2.34, "HISS": 2.48, "r²SCAN": 2.39, "r²SCAN+rVV10": 2.37, "RPBE": 2.25}, "reaction_energy_eV": {"HSE06": -2.34, "HISS": -2.48, "r²SCAN": -2.39, "r²SCAN+rVV10": -2.37, "RPBE": -2.25}, "eV over the neutral site alone and H₂ in the gas": {"start": {"HSE06": 0.29, "HISS": 0.2, "r²SCAN": 0.27, "r²SCAN+rVV10": 0.15, "RPBE": 0.71}, "top": {"HSE06": 0.29, "HISS": 0.2, "r²SCAN": 0.27, "r²SCAN+rVV10": 0.15, "RPBE": 0.71}, "end": {"HSE06": -2.04, "HISS": -2.28, "r²SCAN": -2.12, "r²SCAN+rVV10": -2.22, "RPBE": -1.54}}, "agreement_of_the_functionals": {"spread_of_the_barrier": "0.00 eV, where HSE06's barrier is 0.00 eV", "all_give_the_reaction_energy_one_sign": true}, "paths": {"HSE06": {"distance_along_it_angstrom": [0.0, 0.47, 0.95, 1.42, 1.88, 2.32, 2.78], "uncorrected_energy_eV": [0.0, -0.07, -0.29, -1.07, -1.87, -2.26, -2.33], "lengths_angstrom": {"La26–H211": [2.9, 2.62, 2.55, 2.53, 2.54, 2.57, 2.58], "La30–H211": [3.64, 3.51, 3.36, 3.4, 3.39, 3.21, 2.94], "La30–H212": [2.94, 2.8, 2.59, 2.42, 2.38, 2.41, 2.42], "La32–H212": [4.43, 4.04, 3.61, 3.17, 2.72, 2.38, 2.3], "Hf128–H211": [2.63, 2.58, 2.4, 2.34, 2.21, 2.05, 2.02], "H211–H212": [0.78, 0.85, 1.08, 1.56, 1.96, 2.13, 2.09]}}, "r²SCAN": {"distance_along_it_angstrom": [0.0, 0.48, 0.94, 1.42, 1.93, 2.39, 2.84], "uncorrected_energy_eV": [0.0, -0.15, -0.51, -1.31, -2.0, -2.34, -2.39], "lengths_angstrom": {"La26–H211": [2.76, 2.51, 2.39, 2.36, 2.39, 2.47, 2.5], "La30–H211": [3.64, 3.53, 3.49, 3.54, 3.45, 3.19, 2.93], "La30–H212": [2.93, 2.79, 2.56, 2.41, 2.4, 2.43, 2.44], "La32–H212": [4.43, 3.99, 3.57, 3.1, 2.61, 2.36, 2.31], "Hf128–H211": [2.63, 2.6, 2.56, 2.52, 2.33, 2.07, 2.03], "H211–H212": [0.79, 0.91, 1.28, 1.76, 2.09, 2.12, 2.07]}}}, "hydrogen's_vibrations_in_r²SCAN": {"moving_atoms_with_all_others_held": ["H211", "H212"], "harmonic_modes_per_cm": {"start": ["247i", 339, 625, 859, 1026, 3451], "top": ["247i", 339, 625, 859, 1026, 3451], "end": [715, 834, 964, 1071, 1188, 1335], "H₂ in the gas": [4437]}, "zero_point_energy_to_add_eV": {"barrier": {"H": 0.0, "D": 0.0}, "top_over_H₂_in_the_gas": {"H": 0.12, "D": 0.08}, "reverse_barrier": {"H": 0.012, "D": 0.008}, "reaction_energy": {"H": -0.012, "D": -0.008}}}, "electrons_in_HSE06": {"gap of amorphous La₂O₃, eV": 4.72, "start": {"iao_charges": {"H211": 0.06, "H212": -0.01, "Hf128": 1.3, "La30": 0.88, "La32": 0.92, "La26": 0.99}, "localised orbitals over the valence edge of amorphous La₂O₃": [{"eV": 3.01, "spin": "both", "filling": 1.0, "largest_shares": {"Hf128": 0.2, "La32": 0.14, "H212": 0.14, "La30": 0.12}}, {"eV": 5.19, "spin": "both", "filling": 0.0, "largest_shares": {"La32": 0.09, "La30": 0.06, "Hf107": 0.03, "La26": 0.02}}]}, "top": {"iao_charges": {"H211": 0.06, "H212": -0.01, "Hf128": 1.3, "La30": 0.88, "La32": 0.92, "La26": 0.99}, "localised orbitals over the valence edge of amorphous La₂O₃": [{"eV": 3.01, "spin": "both", "filling": 1.0, "largest_shares": {"Hf128": 0.2, "La32": 0.14, "H212": 0.14, "La30": 0.12}}, {"eV": 5.19, "spin": "both", "filling": 0.0, "largest_shares": {"La32": 0.09, "La30": 0.06, "Hf107": 0.03, "La26": 0.02}}]}, "end": {"iao_charges": {"H211": -0.28, "H212": -0.25, "Hf128": 1.41, "La30": 1.0, "La32": 1.02, "La26": 1.1}, "localised orbitals over the valence edge of amorphous La₂O₃": [{"eV": 0.08, "spin": "both", "filling": 1.0, "largest_shares": {"H211": 0.37, "H212": 0.12, "O40": 0.07, "O67": 0.06}}]}}, "ends_in_HSE06": {"start": [{"atom": "H211", "bonds_angstrom": {"H212": 0.776, "La29": 2.632}, "bond_angles_degrees": [84.4]}, {"atom": "H212", "bonds_angstrom": {"H211": 0.776, "Hf128": 2.331, "La26": 2.576}, "bond_angles_degrees": [103.9, 104.7, 106.9]}, {"atom": "Hf128", "bonds_angstrom": {"O147": 1.959, "O137": 2.05, "O158": 2.11, "O135": 2.171, "H212": 2.331, "O210": 2.349, "O140": 2.718}}, {"atom": "La30", "bonds_angstrom": {"O39": 2.232, "O43": 2.424, "O40": 2.449, "O58": 2.522, "O158": 2.69, "O166": 2.836}}, {"atom": "La32", "bonds_angstrom": {"O87": 2.337, "O156": 2.344, "O166": 2.403, "O149": 2.459, "O151": 2.774, "O206": 2.973, "O147": 3.05}}, {"atom": "La26", "bonds_angstrom": {"O81": 2.344, "O40": 2.405, "O62": 2.467, "H212": 2.576, "O135": 2.671, "O47": 2.677, "O75": 2.777, "O190": 2.902}}], "end": [{"atom": "H211", "bonds_angstrom": {"Hf128": 2.018, "La26": 2.58, "La29": 2.615}, "bond_angles_degrees": [92.4, 107.7, 159.3]}, {"atom": "H212", "bonds_angstrom": {"Hf128": 2.112, "La32": 2.302, "La30": 2.416, "La26": 2.591}, "bond_angles_degrees": [94.5, 104.4, 106.8, 109.1, 115.7, 124.6]}, {"atom": "Hf128", "bonds_angstrom": {"O147": 2.0, "O137": 2.016, "H211": 2.018, "O158": 2.07, "H212": 2.112, "O135": 2.164, "O210": 2.52}}, {"atom": "La30", "bonds_angstrom": {"O39": 2.236, "O43": 2.35, "H212": 2.416, "O40": 2.434, "O58": 2.531, "O158": 2.72, "O166": 2.752}}, {"atom": "La32", "bonds_angstrom": {"H212": 2.302, "O87": 2.327, "O156": 2.331, "O166": 2.39, "O149": 2.457, "O151": 2.718, "O206": 2.996}}, {"atom": "La26", "bonds_angstrom": {"O81": 2.359, "O40": 2.398, "O62": 2.462, "O135": 2.569, "H211": 2.58, "H212": 2.591, "O75": 2.63, "O47": 2.772, "O190": 3.033}}]}, "near_atoms_in_HSE06_angstrom": {"start": {"H212": [0.0, 0.0, 0.0], "H211": [0.45, -0.63, 0.07], "Hf128": [-0.66, 0.46, 2.19], "O40": [-0.27, 1.3, -2.08], "O135": [1.43, 0.92, 1.81], "La26": [1.54, 1.96, -0.65], "O67": [-0.74, -2.52, -0.24], "La29": [-0.24, -1.09, -2.43], "O158": [-2.51, -0.09, 1.33], "La30": [-2.44, 1.35, -0.94], "O137": [-0.22, -1.49, 2.63], "O39": [-2.48, -0.72, -1.78], "O200": [3.07, -1.32, 0.54], "O75": [2.92, 0.22, -2.31], "O147": [-0.47, 2.12, 3.21], "O62": [3.73, 1.34, 0.3], "La32": [-1.55, 4.01, 1.07], "O81": [1.25, 4.29, -0.58], "O210": [-1.96, -0.04, 4.08], "O166": [-1.72, 4.06, -1.32], "O190": [2.62, 3.45, 1.59], "O140": [0.47, 0.13, 4.64], "O47": [1.9, 3.12, -3.04], "O58": [-4.54, 1.41, 0.46], "O206": [-3.34, 2.42, 2.84], "O156": [-0.26, -5.07, 0.68], "O43": [-4.03, 2.35, -2.47], "O151": [0.61, 4.48, 2.75], "O87": [-3.73, 4.77, 0.67], "O149": [-2.26, 5.15, 3.13]}, "top, those over 0.1 Å from the start": {}, "end, those over 0.1 Å from the start": {"H212": [-0.72, 1.95, 0.6], "H211": [-0.1, 0.02, 0.1], "Hf128": [-0.58, 0.39, 2.03], "O40": [-0.29, 1.39, -2.14], "La26": [1.54, 1.86, -0.66], "La29": [-0.22, -1.03, -2.29], "O147": [-0.44, 2.05, 3.14]}}, "other_routes_in_r²SCAN": ["Its end relaxed to quite another structure.", "Its top lies 1.11 eV under the given one's, and in it H211–H212 doesn't change as named."], "run_times": ["r²SCAN relaxation in our DFT code (210 atoms): 86 s on 16 vCPUs (AMD EPYC).", "r²SCAN single point with a search for lower states in our DFT code, 4 runs (209 to 211 atoms): 387 to 6,236 s each on 16 vCPUs (AMD EPYC, Intel Xeon Platinum 8488C).", "sketches of the reaction's routes from a model of springs: 4 s on 2 vCPUs (AMD EPYC).", "searches for saddles and their ends with a learned potential, and not DFT (211 atoms): 19 s on one shared H100.", "search of the reaction's routes with the learned potential PET-MAD (211 atoms): 922 s on 16 vCPUs (AMD EPYC).", "r²SCAN single point in our DFT code, 4 runs (211 atoms): 144 to 159 s each on 16 vCPUs (AMD EPYC 9755, Intel Xeon).", "r²SCAN relaxation of a reaction's end in our DFT code, 13 runs (209 to 211 atoms): 203 to 1,539 s each on 16 vCPUs (AMD EPYC, AMD EPYC 9755, Intel Xeon, Intel Xeon 6975P-C).", "r²SCAN elastic band in our DFT code, 2 runs (211 atoms): 857 to 4,197 s each on 16 vCPUs (AMD EPYC, Intel Xeon).", "HSE06 relaxation in our DFT code (210 atoms): 26 s on one H200.", "HSE06 single point with a search for lower states in our DFT code (210 atoms): 53 s on one H200.", "HSE06 relaxation of a reaction's end in our DFT code (211 atoms): 39 s on one H100.", "HSE06 relaxation of a reaction's end in our DFT code, 3 runs (209 to 211 atoms): 732 to 1,304 s each on 16 vCPUs (AMD EPYC).", "HSE06 elastic band in our DFT code (211 atoms): 2,178 s on 32 vCPUs (AMD EPYC).", "HSE06 single point with a search for lower states in our DFT code, 2 runs (211 atoms): 1,409 to 1,426 s each on 32 vCPUs (AMD EPYC, Intel Xeon).", "HSE06 single point with a search for lower states in our DFT code (209 atoms): 104 s on one H100.", "HISS single point with a search for lower states in our DFT code, 2 runs (211 atoms): 1,867 to 3,096 s each on 32 vCPUs (AMD EPYC, Intel Xeon).", "HISS single point with a search for lower states in our DFT code (210 atoms): 81 s on one H200.", "HISS single point with a search for lower states in our DFT code (209 atoms): 151 s on one H100.", "RPBE single point with a search for lower states in our DFT code, 4 runs (209 to 211 atoms): 195 to 696 s each on 16 vCPUs (AMD EPYC, Intel Xeon).", "r²SCAN+rVV10 single point with a search for lower states in our DFT code, 4 runs (209 to 211 atoms): 262 to 2,009 s each on 16 vCPUs (AMD EPYC, Intel Xeon, Intel Xeon 6975P-C).", "r²SCAN displacements of hydrogen in our DFT code, 2 runs (211 atoms): 623 to 1,109 s each on 16 vCPUs (AMD EPYC, AMD EPYC 9755)."]}